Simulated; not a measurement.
{"step": "SiF2* → SiF* + F*", "face": "C49-TiSi₂(021)", "about": "Part of a network of reactions for the thermal atomic layer deposition of TiSi2 on itself. The slab was cut from the crystal at rev-vdW-DF2's lattice (a = 3.537, b = 13.585, c = 3.572 Å), and is 8.6 Å thick, with its lowest 56% of atoms held and Si outermost. In rev-vdW-DF2 it had the lowest surface energy, by only 0.1%, of 34 endings of 9 low-index faces that aren't polar, each in its smallest cell, at chemical potentials midway between those of the film's equilibria with its two neighbouring solids. In rev-vdW-DF2's tests of this slab with Cl, CO and an adatom, a finer k-mesh than the energies' moved an energy of adsorption by up to 0.010 eV (0.7%), a wider cell (where the site was the same) by 0.01 eV (0.8%), and more held layers by 0.04 eV (3.3%), where the percentages are of those energies' mean size. By rev-vdW-DF2's static energies this ending would take up more Si even at the film's Si-poor limit, so a lone fragment here binds to a face that would probably be partly covered. The solid TiSi2 of a cycle's reactions is the usual form, against which this one's static energy is -0.015 eV an atom in rev-vdW-DF2. The film is taken to be this form of the crystal, though it may grow in another, or be amorphous.", "method": "Plane-wave PAW DFT in our DFT code. rev-vdW-DF2 made the structures and vibrations, from starts that learned potentials proposed, and r²SCAN+rVV10, optB88-vdW and RPBE are single points on those structures. optB88-vdW is close kin to rev-vdW-DF2, so their agreement shows little, and RPBE has no dispersion, so it binds large fragments too weakly. A star marks what is adsorbed. Each fragment is alone in its cell on a clean face, where a film that grows is crowded and rough. Energies are electronic, with no zero-point energy unless they say so. The slab is Ti30Si60, with its lowest 50 atoms held, in a cell of 1.36 nm² by 25 Å, with a dipole correction. Its k-mesh is 2×2 shifted for structures and 3×3 for energies, which are extrapolated from a Gaussian smearing of 0.2 eV. Each energy had a search for lower electronic states. rev-vdW-DF2's also tested for a magnet, and the other methods have spin only where it found one. Wavenumbers are with the slab held still, so by the reduced mass the stretch of a bond to one of its atoms is too low, by up to about half where that atom is much the lighter. Reactants and products are each at their lowest found, and apart, from runs that aren't among those timed here. Free molecules and solids were relaxed in rev-vdW-DF2 too, in cells and meshes of their own, and each method has one cutoff for them and the slab. Atoms count as bonded within 1.22 times the sum of their covalent radii plus 0.1 Å, and hollows of different stacking aren't told apart.", "search": "The learned potential PET-MAD began 18 scans and 40 guesses with the bonds half made, and refined the lowest, which it also tried at 24 other places. Another learned potential climbed from 32 copies of the lowest tops. DFT tried 4 of the lowest paths, and a lower one may exist. Moves between sites and conformers are taken to be faster than the step. One calculator jumped between all these structures, which is the likely cause of any warning on its trajectory's energy.", "known_errors": ["Against 15 barriers of small molecules on Ru, Rh, Ir and NiAl, derived from measurements (three are those of functionals that match molecular beams, one of them RPBE), the mean absolute error was 0.41 eV (46% of the mean size) in rev-vdW-DF2, 0.50 (55%) in r²SCAN+rVV10, 0.35 (39%) in optB88-vdW and 0.16 (18%) in RPBE. On average rev-vdW-DF2 put the 7 from the gas 0.56 eV (77%) too low, the 5 splittings on the surface 0.29 eV (31%) too low and the 3 recombinations 0.28 eV (22%) too high. In rev-vdW-DF2, 29 differences between them of over 0.2 eV (0.87 on average) were 58% off, and 86% had the right sign. So rev-vdW-DF2 missed our pass mark (0.2 eV and 25%, with differences under 50% off and 85% right in sign). RPBE met it. Trends between faces are barely tested. No measured case had a halogen, a precursor or a large ligand, or was on Mo or a silicide.", "A random 162 steps were searched again on PET-MAD alone, about three times as hard and from another seed. In rev-vdW-DF2 its top was over 0.1 eV lower (about 14% of a typical barrier) in 24, and that much higher in 11. Only 10 of the lower ones were converged saddles that lead to the products, and those were at most 0.5 eV lower.", "As a test of the program alone, VASP made r²SCAN+rVV10 single points on the same structures for 1099 steps of smaller fragments without spin. Its barriers differed from our DFT code's by a mean 0.004 eV (0.6% of their mean size), and by at most 0.03."], "outcome": "The top is a saddle that was converged on DFT's forces, with a negative curvature along its mode. DFT relaxations from its two sides gave the structures before and after it. Those could stop at 0.05 eV/Å, so either may be a shelf and no true minimum.", "top_above_the_reactants_eV": {"rev-vdW-DF2": 0.76, "r²SCAN+rVV10": 0.95, "optB88-vdW": 0.84, "RPBE": 0.85, "range": "0.19 eV, 22% of their mean size (0.19 eV without RPBE)"}, "top_above_the_free_molecule_eV": {"rev-vdW-DF2": -1.15, "r²SCAN+rVV10": -1.45, "optB88-vdW": -1.02, "RPBE": -0.67, "range": "0.78 eV, 73% of their mean size (0.43 eV without RPBE)", "signs": "agree"}, "reaction_energy_eV": {"rev-vdW-DF2": -0.11, "r²SCAN+rVV10": -0.09, "optB88-vdW": -0.02, "RPBE": 0.01, "range": "0.12 eV, of values near zero (0.09 eV without RPBE)", "signs": "too near zero to tell"}, "rates": {"about": "By transition-state theory, at kT/h over the highest in free energy of the top and the two sides, with no tunnelling, diffusion or count of equivalent paths. Where two fragments meet, a constant is per site, and is to be multiplied by both coverages. The adsorbate's atoms vibrate harmonically on a rigid slab, with imaginary modes and those under 50 cm⁻¹ raised to that, which understates the entropy of what is loosely bound.", "°C": [200, 300, 400], "forward": {"rev-vdW-DF2_zero_point_change_to_the_top_eV": -0.04, "rev-vdW-DF2_prefactor_over_the_top_at_300_°C_per_s": "4.2e+12", "log10_rate_constant_per_s": {"rev-vdW-DF2": [4.9, 6.3, 7.2], "r²SCAN+rVV10": [2.9, 4.6, 5.9], "optB88-vdW": [4.0, 5.6, 6.6], "RPBE": [4.0, 5.5, 6.6], "range": [2.0, 1.7, 1.3], "range_without_RPBE": [2.0, 1.7, 1.3]}}, "backward": {"rev-vdW-DF2_zero_point_change_to_the_top_eV": -0.01, "rev-vdW-DF2_prefactor_over_the_top_at_300_°C_per_s": "6.4e+12", "log10_rate_constant_per_s": {"rev-vdW-DF2": [3.6, 5.2, 6.4], "r²SCAN+rVV10": [1.9, 3.8, 5.2], "optB88-vdW": [3.7, 5.3, 6.4], "RPBE": [4.1, 5.6, 6.7], "range": [2.2, 1.8, 1.5], "range_without_RPBE": [1.8, 1.5, 1.2]}}, "from_the_gas": {"about": "Of an ideal gas that is trapped at every collision, and then either leaves or takes this step, on 15 sites a nm².", "collisions_per_site_and_s_at_10_Pa": [9900.0, 9000.0, 8300.0], "log10_chance_per_collision": {"rev-vdW-DF2": [0.0, 0.0, 0.0], "r²SCAN+rVV10": [0.0, 0.0, 0.0], "optB88-vdW": [0.0, 0.0, 0.0], "RPBE": [0.0, 0.0, -0.1], "range": [0.0, 0.0, 0.1], "range_without_RPBE": [0.0, 0.0, 0.0]}}}, "in_rev-vdW-DF2": {"apart": {"SiF2*": "Si to 2 Si", "F*": "F to 1 Si and 1 Ti", "SiF*": "Si to 4 Si and 2 Ti"}, "along_the_path": {"before": {"eV_against_the_top_on_the_structures_mesh": -0.76, "parting_F1–Si2_Å": 1.61, "bonded": "Si to 2 Si"}, "top": {"eV_against_the_top_on_the_structures_mesh": 0.0, "parting_F1–Si2_Å": 1.85, "bonded": "F to 1 Si; Si to 3 Si and 2 Ti"}, "after": {"eV_against_the_top_on_the_structures_mesh": -0.88, "parting_F1–Si2_Å": 3.31, "bonded": "F to 1 Si; Si to 4 Si and 2 Ti"}}, "at_the_top": {"bonds_to_the_slab_Å": {"F1–Si(s)": [2.01], "Si2–Si(s)": [2.67, 2.69, 2.69], "Si2–Ti(s)": [2.73, 2.73]}, "own_bonds_Å": {"F1–Si2": 1.85, "Si2–F3": 1.62}, "bader_charge_e": -0.61, "bader_charges_e": {"F1": -0.88, "Si2": 1.12, "F3": -0.85}, "work_function_eV": {"clean": 4.95, "with_it": 5.13}, "d_band_centre_of_the_bonded_atoms_when_clean_eV": 1.01, "largest_move_of_a_slab_atom_Å": 0.17, "wavenumbers_cm-1": "132i 81 113 115 160 235 320 445 803", "structure_Å": "F1 0.00 0.00 1.79; Si2 -1.04 -1.20 0.85; F3 -1.57 -1.80 2.26; Si(s) 0.62 0.72 0.02; Ti(s) -1.80 0.57 -1.09; Ti(s) 0.81 -1.70 -1.09; Si(s) -3.43 -1.40 -0.37; Si(s) -0.90 -3.60 -0.37"}}, "notes": ["No barrier was sought between the gas and its adsorbed state."], "run_times": ["a search for a fragment's poses with the learned potential PET-MAD (93 atoms): 367 s on 16 vCPUs (AMD EPYC).", "a search for a step's saddles with the learned potential PET-MAD (93 atoms): 939 s on 16 vCPUs (AMD EPYC).", "rev-vdW-DF2 search for a saddle and its ends in our DFT code, with the learned potential PET-MAD choosing the steps, 2 runs (93 atoms): 692 to 1,452 s each on 16 vCPUs (Intel Xeon).", "rev-vdW-DF2 relaxation of a slab in our DFT code (90 atoms): 52 s on 16 vCPUs (Intel Xeon).", "rev-vdW-DF2 single point on a slab in our DFT code, with a search for lower electronic states, 3 runs (90 to 93 atoms): 31 to 484 s each on 16 vCPUs (AMD EPYC, Intel Xeon).", "r²SCAN+rVV10 single point on a slab in our DFT code, with a search for lower electronic states, 2 runs (90 to 93 atoms): 111 to 119 s each on 16 vCPUs (AMD EPYC).", "optB88-vdW single point on a slab in our DFT code, with a search for lower electronic states, 2 runs (90 to 93 atoms): 33 to 76 s each on 16 vCPUs (AMD EPYC, Intel Xeon).", "RPBE single point on a slab in our DFT code, with a search for lower electronic states, 2 runs (90 to 93 atoms): 44 to 47 s each on 16 vCPUs (AMD EPYC).", "searches for saddles and their ends with a learned potential, and not DFT (93 atoms): 20 s on one shared H100.", "rev-vdW-DF2 force constants of an adsorbate by finite differences in our DFT code (93 atoms): 311 s on 16 vCPUs (AMD EPYC)."]}